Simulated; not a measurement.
{"formula": "Y6Sc2Ag", "space_group": "P4_2/mnm", "property": "orbital make-up of the electronic states", "method": {"name": "r²SCAN, with Löwdin's projections of the states", "program": "our DFT code", "known_error": "In our tests on 61 crystals, our DFT code and VASP agreed within 0.05 eV on a centre and 1 point on a share nine times in ten, but another choice of orbitals often changes a share by 10 to 60% of itself, and typically moves a centre by 0.1 eV, or by 0.3 for an early metal's d and 0.7 for a metal's p."}, "notes": ["Our DFT code projects the states on free atoms' orbitals, made orthogonal by Löwdin's method, and our own script averages over energy, so counts and shares are approximate.", "A shell's centre is the mean energy of the middle 80% of its filled states, over all its element's atoms, and its marks are the means around their 10% and 90% points. Its count includes its share of the bonds, so a formally empty shell has one too.", "Energies are from the Fermi level, and states are counted down to −12 eV, or −17 for Y 4d and Sc 3d. A shell may have gaps between its marks, so its centre is a mean and needn't be a level. Weight in a distant band can pull a mark far out, and the centre too.", "Densities of states are of both spins, and are converged to about 5%, except beside narrow peaks and in dips. Those at the Fermi level are averaged over about 0.1 eV, so beside a steep edge they take in its tail.", "The rest of the states lies in shells that aren't named, such as most elements' outer s, or in no orbital, as between the atoms. Most metals' empty p shells aren't projected on, so their neighbours' counts and shares take in part of that weight.", "The d shells of Y and Sc are wide enough to take in part of the neighbours' states, so their weight in the filled states and at the Fermi level can be too high.", "The remaining notes are on the crystal's structure and ground state.", "r²SCAN can give a metal moments that are too large, or that the real one lacks, and can choose the wrong order."], "structure": {"cell": {"a": 10.011, "c": 5.313}, "sites": [["Y", "4f", 0.3788, 0.3788, 0], ["Y", "8i", 0.0401, 0.3126, 0], ["Sc", "4g", 0.2852, 0.7148, 0], ["Ag", "2a", 0, 0, 0]], "relaxed_in": "r²SCAN", "starting_structure": "a calculated one from the Alexandria database"}, "values": {"filled_shells": {"Y 4d": {"electrons_per_atom": 2.1, "centre_eV": -0.99, "lower_mark_eV": -2.5, "upper_mark_eV": -0.2}, "Sc 3d": {"electrons_per_atom": 1.7, "centre_eV": -0.75, "lower_mark_eV": -1.8, "upper_mark_eV": -0.1}, "Ag 4d": {"electrons_per_atom": 9.7, "centre_eV": -4.97, "lower_mark_eV": -5.0, "upper_mark_eV": -4.9}}, "states_at_the_fermi_level_per_eV_per_atom": 1.12, "mean_states_per_eV_per_atom_in_ranges_from_the_fermi_level": {"−1.5 to 0 eV": 1.11, "−0.3 to 0 eV": 1.33, "0 to 0.3 eV": 1.2, "0 to 1.5 eV": 1.37}, "shares_at_the_fermi_level_percent": {"Y 4d": 60, "Sc 3d": 22, "Ag 4d": 1, "the rest": 16}, "states_at_the_fermi_level_per_eV_per_atom_of_its_element": {"Y 4d": 1.02, "Sc 3d": 1.11, "Ag 4d": 0.12}}, "ground_state": {"method": "r²SCAN", "program": "our DFT code", "energy_above_hull_meV_per_atom": 102, "magnetic_order": "antiferromagnetic"}, "notes_on_the_results": {"notes": ["Within 1.5 eV of the Fermi level the density of states, per eV and atom and averaged over about 0.1 eV, is highest (1.70) at +1.05 eV. Within 1.5 eV of the Fermi level it is lowest (0.67) at the lower end of that range."]}, "run_times": {"this_property": ["Our DFT code, r²SCAN single point with density of states (18 atoms, 112 k-points, 637-point k-mesh for the density of states, spin-polarised): 6.6 min on 16 vCPUs (Intel Xeon)."]}}